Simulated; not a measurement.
{"formula": "Sc2CoCu", "space_group": "P4/mmm", "property": "optical response and colour of a metal", "method": {"name": "r²SCAN", "program": "dft", "known_error": "In our tests on 21 metals, its reflectance near 633 nm missed the measured one by 4 percentage points in the median, but by 19 to 28 in copper, TiN and AuAl₂, and in an earlier test by 38 in VN."}, "notes": ["The spectrum is that of independent particles, without local fields or spin–orbit coupling. The free electrons' damping isn't calculated, but taken as 0.1 eV. The transitions between bands are smeared by 0.1 eV, and their lifetimes, which would smooth peaks and dips, are left out.", "A reflectance is a flat surface's at normal incidence, and the colour is that of its mirror reflection in daylight. They and ε are means over polarisations. The film is free-standing and has that mean ε, and the sunlight is AM1.5G. The sphere is far smaller than the wavelength, and a value for a range is a mean over photon energy. The dip is the lowest clear local minimum from 390 to 750 nm, and its place is only rough.", "r²SCAN puts the filled d bands of Cu too high, so any transitions from them begin too low, in a true metal by some tenths of an eV. These are the figures of the magnetic order that is given, and can change much with that order. The plasma energy and colour can be far off if the moments are false.", "The lowest plasmon is taken as the first energy at which ε₁ rises through zero with an ε₂ under 2, or under 5 if that zero is sharp. The strongest peak of energy loss can lie far higher. Over 8 eV ε₁ often grazes zero, so the plasmon can be many eV wide, and another zero could have counted. Its energy hasn't been tested against measurement.", "The remaining notes are on the crystal's structure and ground state.", "r²SCAN can give a metal moments that are too large, or that the real one lacks, and can choose the wrong order."], "caution": "The crystal's structure or ground state is in some doubt; see the notes after the results.", "structure": {"cell": {"a": 3.178, "c": 6.455}, "sites": [["Sc", "2g", 0, 0, 0.2381], ["Co", "1c", 0.5, 0.5, 0], ["Cu", "1d", 0.5, 0.5, 0.5]], "relaxed_in": "r²SCAN", "starting_structure": "a calculated one from the Alexandria database"}, "values": {"unscreened_plasma_energy_of_free_electrons_eV": 4.2, "least_unscreened_plasma_energy_over_polarisations_eV": 2.75, "polarisation_of_plasmon_and_onset": "across c", "lowest_plasmon_eV": 13.47, "interband_onset_eV": null, "reflectance_percent": {"450 nm": 41, "550 nm": 45, "633 nm": 43, "650 nm": 43}, "permittivity_at_633_nm": {"ε1": 2.2, "ε2": 12}, "dip_in_reflectance": {"wavelength_nm": 400, "reflectance_percent": 38}, "interband_ε2": {"0.5 eV": 52, "0.75 eV": 46, "1 eV": 18, "1.25 eV": 14, "1.5 eV": 11, "2 eV": 12, "3 eV": 9.9, "5 eV": 7.4}, "colour_CIELAB": {"L*": 72, "a*": -3, "b*": 3, "C*": 4}, "sunlight_absorbed_by_an_opaque_piece_percent": 45, "daylight_through_a_10_nm_film_percent": 33, "width_of_hyperbolic_range_eV": 0.0, "absorption_of_a_small_sphere_in_water_um2_per_um3": {"400 to 700 nm": 19, "700 to 1350 nm": 9.1}, "mean_interband_ε2_from_800_to_2500_nm": 28}, "ground_state": {"method": "r²SCAN", "program": "dft", "energy_above_hull_meV_per_atom": 0, "magnetic_order": "antiferromagnetic"}, "notes_on_the_results": {"notes": ["The free electrons' plasma energy is 4.20 eV (4.8 across c and 2.7 along c). The plasmon is given for light polarised across c, where the crystal conducts best. That polarisation's ε₁ first rises through zero at 1.52 eV, but with an ε₂ of 12 that is too damped to count as a plasmon. The lowest zero that is sharp, or has little loss, is the plasmon at 13.47 eV.", "Up to 8 eV, the mean ε₂ of the transitions between bands has local peaks of 14 at 2.2 eV and 13 at 3.5 eV. For light polarised across c, the ε₂ of the transitions between bands is already over 1 at 0.3 eV, the lowest energy that is looked at, so no onset is given. A clear window, in which it stays under 1 just above the plasmon, is looked for only where the plasmon lies under 5 eV.", "At 633 nm, depending on the polarisation, it reflects 44% across c and 41% along c, a contrast of 2 points by the unrounded values.", "The absorption of a small sphere of it in water has no strong, clear peak between 0.5 and 5 eV, but rises to 72 μm² per μm³ by 5 eV. The sphere's plasmon needs ε₁ near −3.5 and a small ε₂.", "From 1.53 eV to 1.90 eV, ε₁ is negative for one polarisation and positive for another, and that is the widest of several such stretches. But to count as hyperbolic it has to be larger in size than ε₂ in both, and no such range is 0.05 eV wide. Within that stretch it comes nearest at 1.77 eV, where ε is 2.9 + 13i across c and −3.4 + 8.7i along c.", "The remaining notes are on the crystal's structure and ground state.", "Learned potentials relaxed some other structures of this formula and put them higher, and DFT didn't calculate them, so one may still be lower."]}, "run_times": {"this_property": ["r²SCAN single point with independent-particle optics (8 atoms, 1,734 k-points, 867-point k-mesh for the optics, 131 bands, k·p interpolation between the k-points, spin-polarised): 74 s on 16 vCPUs (AMD EPYC)."]}}